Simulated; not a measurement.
{"formula": "SnNbMoO6", "space_group": "P4_2nm", "property": "Bader charges", "method": {"name": "r²SCAN+U (U = 2.7 eV on Mo), with Bader's analysis of the density", "program": "our DFT code", "known_error": "In our tests on over 100 crystals, our DFT code's and VASP's mean charges of an element differed by 0.01 e in the median, and by about 0.3 e at most, in perchlorates, where our DFT code's match a calculation with all the electrons."}, "notes": ["A Bader charge is not an oxidation state: in a salt it's usually smaller, and in an alloy it also counts how the atoms share the space.", "Our own script averages the atoms' charges, and gives any maximum of the density on a bond between two like atoms of a non-metal or metalloid to those atoms.", "The values leave out spin–orbit coupling.", "The remaining notes are on the crystal's structure and ground state.", "The gap in r²SCAN+U may be too narrow, but a U on Mo or W can also open a gap in a crystal that is really a metal.", "r²SCAN+U can choose the wrong magnetic order, or give one to a crystal that really has none."], "structure": {"cell": {"a": 4.781, "c": 9.5}, "sites": [["Sn", "2a", 0, 0, 0], ["Nb", "2a", 0, 0, 0.3359], ["Mo", "2a", 0, 0, 0.6672], ["O", "4c", 0.1876, 0.1876, 0.1716], ["O", "4c", 0.196, 0.196, 0.4889], ["O", "4c", 0.202, 0.202, 0.8376]], "relaxed_in": "r²SCAN+U (U = 2.7 eV on Mo)", "starting_structure": "a calculated one from the Alexandria database"}, "values": {"mean_charges_e": {"Sn": 2.61, "Nb": 2.92, "Mo": 2.04, "O": -1.26}, "mean_basin_volumes_Å3": {"Sn": 9.9, "Nb": 9.0, "Mo": 12.5, "O": 12.9}}, "ground_state": {"method": "r²SCAN+U", "program": "our DFT code", "energy_above_hull_meV_per_atom": 16, "magnetic_order": "antiferromagnetic"}, "run_times": {"this_property": ["Our DFT code, r²SCAN+U single point with Bader charges (18 atoms, 192 k-points, spin-polarised): 30 s on 16 vCPUs (AMD EPYC)."]}}